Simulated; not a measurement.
{"formula": "La2FeAuN", "space_group": "P4/mmm", "property": "relaxed structure and formation energy", "method": {"name": "r²SCAN", "program": "dft", "known_error": "On magnetic metals in our tests, it missed measured formation enthalpies by 0.08 eV per atom and volumes by 2% on average. Its competing phases and elements may have used any of our builds. Put on one zero, their energies agreed within 0.13 meV per atom in nine of ten, but about one magnetic run in fifty ended in another state."}, "notes": ["A learned potential took the relaxation's first steps, and DFT finished it. No distortion of lower symmetry was looked for, except any that an order of spins or orbitals brings, so the crystal may be unstable against one.", "The values with spin–orbit coupling rest on a further run, with no atom moved and the spins started along c. All the others leave it out.", "The hull is built from a list of measured and predicted phases of these elements, in the same method. Most of those were relaxed by a learned potential and then loosely by DFT, which in a few left the potential's cell as it was.", "In our tests the cohesive energies of 22 transition metals missed by 0.4 eV per atom on average, and a compound carries its elements' errors in proportion.", "The states at the Fermi level are averaged over about 0.1 eV.", "Our list of phases has no other structure of this formula, so none was compared.", "r²SCAN can give a metal moments that are too large, or that the real one lacks, and can choose the wrong order.", "r²SCAN puts the magnetic metals Cr, Fe and Co too low in energy beside many of their compounds, so this crystal's energy above the hull may be too high."], "structure": {"cell": {"a": 5.321, "c": 3.695}, "sites": [["La", "2e", 0, 0.5, 0.5], ["Fe", "1a", 0, 0, 0], ["Au", "1c", 0.5, 0.5, 0], ["N", "1b", 0, 0, 0.5]], "relaxed_in": "r²SCAN", "before_relaxation": {"source": "a calculated one from the Alexandria database", "space_group": "P4/mmm", "cell": {"a": 5.313, "c": 3.625}, "sites": [["La", "2e", 0, 0.5, 0.5], ["Fe", "1a", 0, 0, 0], ["Au", "1c", 0.5, 0.5, 0], ["N", "1b", 0, 0, 0.5]]}}, "values": {"formation_energy_eV_per_atom": -0.879, "energy_above_hull_meV_per_atom": 93, "cohesive_energy_eV_per_atom": 5.03, "band_gap_eV": 0.0, "states_at_fermi_level_per_eV_per_atom": 0.54, "unenhanced_sommerfeld_coefficient_mJ_per_K2_per_mol_of_atoms": 1.28, "density_g_per_cm3": 8.64, "volume_Å3_per_atom": 20.93, "magnetic_order": "antiferromagnetic", "kind_of_order_is_decided_in_this_method": true, "net_moment_μB_per_formula_unit": 0.0, "formation_energy_with_spin_orbit_eV_per_atom": -0.888, "band_gap_with_spin_orbit_eV": 0.0, "states_at_fermi_level_with_spin_orbit_per_eV_per_atom": 0.56, "dimensions_of_bonding": 3, "is_polar": false, "nearest_neighbours_Å": {"Fe–N": 1.85, "La–N": 2.66, "La–Au": 3.24}, "neighbours": {"La": "2 N at 2.66 Å (180° apart), 4 Fe at 3.24 Å, 4 Au at 3.24 Å and 6 La (2 at 3.70 and 4 at 3.76 Å)", "Fe": "2 N at 1.85 Å (180° apart) and 8 La at 3.24 Å", "Au": "8 La at 3.24 Å", "N": "2 Fe at 1.85 Å (180° apart) and 4 La at 2.66 Å [NFe₂La₄ octahedron]"}, "shortest_distances_of_other_pairs_Å": {"Fe–Fe": 3.7, "Au–Au": 3.7, "Fe–Au": 3.76}, "lowest_mixture_of_other_formulas": [{"formula": "LaAu", "space_group": "Cmcm", "share_of_atoms": 0.4, "formation_energy_eV_per_atom": -0.9, "structure_is_from": "the Materials Project"}, {"formula": "LaN", "space_group": "I4mm", "share_of_atoms": 0.4, "formation_energy_eV_per_atom": -1.531, "structure_is_from": "our own calculations"}, {"formula": "Fe", "share_of_atoms": 0.2}], "energy_above_that_mixture_meV_per_atom": 93}, "notes_on_the_results": {"notes": ["The formation energy is relative to double hcp La, ferromagnetic bcc Fe, fcc Au and N₂ molecules.", "The LaN in the mixture lies 12 meV per atom below a measured form, which is in space group Fm-3m (COD 1537959)."]}, "run_times": {"relaxation_and_ground_state": ["The learned potential PET-OMat, first guess at the structure, which DFT may not use (5 atoms): 10 s on 4 vCPUs (AMD EPYC).", "r²SCAN single point, 10 runs: from 5 s (5 atoms, 432 k-points, light settings) to 19 s (10 atoms, 216 k-points, spin-polarised, light settings) on 4 vCPUs (AMD EPYC), summing to 2.3 min.", "r²SCAN single point, 8 runs (spin-polarised): from 21 s (10 atoms, 512 k-points) to 62 s (20 atoms, 256 k-points) on 16 vCPUs (AMD EPYC), summing to 4.1 min.", "r²SCAN relaxation (5 atoms, 350 k-points, spin-polarised, 5 steps): 27 s on 4 vCPUs (AMD EPYC).", "r²SCAN relaxation, 4 runs (spin-polarised): from 13 s (10 atoms, 192 k-points, 5 steps) to 60 s (20 atoms, 105 k-points, 6 steps) on 16 vCPUs (AMD EPYC), summing to 2.4 min.", "r²SCAN single point with band energies (20 atoms, 256 k-points, bands at 125 k-points, spin-polarised): 2.5 min on 16 vCPUs (Intel Xeon).", "r²SCAN single point with density of states (20 atoms, 48 k-points, 384-point k-mesh for the density of states, spin-polarised): 42 s on 16 vCPUs (AMD EPYC).", "r²SCAN+SOC single point with density of states (20 atoms, 48 k-points, 384-point k-mesh for the density of states): 3.0 min on 16 vCPUs (AMD EPYC).", "Together these used 3.6 vCPU-hours."]}}